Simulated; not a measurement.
{"material": "amorphous Si₉₀N₁₀ at 2.528 g/cm³", "family": "covalent amorphous films", "design": {"base": "Si", "second": "N", "second_percent": 10, "third": null, "third_percent": 0, "fourth": null, "fourth_percent": 0, "packing": 105}, "nominal_atomic_percent": {"N": 10.0, "Si": 90.0}, "method": "One cell of this glass, which learned potentials quenched from the melt and DFT then relaxed. One cell's values scatter about the glass's. Springs hindered gas molecules from forming while it was hot, and where there is Si they also hinder any O from bonding to C or H. The density is an input. So fast a quench leaves far more dangling bonds than a real film has, and the composition may really crystallise or unmix. VASP then calculated the cells in r²SCAN+rVV10 at one k-point, without spin. A cell counts as relaxed if no force is over 0.15 eV/Å. A learned potential proposes how the ions follow a strain or a field, and directions in which it slides are pinned. That can leave one cell's modulus a fifth too high. The moduli are Voigt's averages, an upper bound. Neighbours are counted within 0.4 Å of the sum of their covalent radii but not across four-membered rings, and their means are over the atoms other than hydrogen. The mean bond length averages each kind of bond's median, and leaves out bonds to hydrogen. The formation energy is from the elements' crystals and molecules, whose runs had their own cutoff and k-meshes, with no correction. The electrons' responses are plain r²SCAN's. The spectrum is of independent electrons on a finer mesh, with the empty bands raised by HSE06's shift. The index is at 633 nm, from ε∞ in a finite field, with that spectrum's dispersion. A defect's absorption can pull a cell's index below √ε∞.", "check_against_measurements": {"summary": "Against measurements on deposited films, at their measured densities, this method's mean error, and its root-mean-square error in a change, were: Young's modulus 15% high and 31% (9 cases, and 4 with no value); index 31% high and 76% (10 cases, and 7 with no value); dielectric constant κ 4% low and 23% (13 cases, and 1 with no value). Over amorphous materials of all sorts, they were 1% high and 2% for 50 bond lengths, and 1% high and 13% for 53 coordination numbers. The index did no better than predicting no change. No formation energy or thermal conductivity was compared.", "properties": {"Young's modulus": {"bar": "missed, with an error in a change of 31%, against a bar of 22% and 143% for predicting no change", "least_change_taken_as_resolved": "37%"}, "dielectric constant κ": {"bar": "missed, with an error in a change of 23%, against a bar of 15% and 40% for predicting no change", "least_change_taken_as_resolved": "27%"}, "mean bond length": {"bar": "missed, with an error in a change of 2.7% among films, against a bar of 2% and 22% for predicting no change", "least_change_taken_as_resolved": "4%"}, "mean coordination number": {"bar": "missed, with an error in a change of 13% (15% among films), against a bar of 10% and 69% for predicting no change", "least_change_taken_as_resolved": "17%"}}, "failed": {"refractive index": "an error in a change of 76%, against a bar of 3.5% and 18% for predicting no change"}}, "atoms_in_the_cell": {"N": 10, "Si": 90}, "density_g_per_cm3": 2.528, "youngs_modulus_gpa": 130.053, "mean_coordination": 3.94, "mean_bond_length_angstrom": 2.253, "formation_energy_ev_per_atom": 0.099, "pressure_gpa": 3.056, "bulk_modulus_gpa": 97.573, "shear_modulus_gpa": 50.887, "hse06_gap_between_levels_at_gamma_ev": 0.374, "failures": ["It gave no response to a field. Its ε∞ was very uneven or far too large, as a level in the gap can make it, and is left out."], "structure_from_the_learned_potential": {"cubic_cell_side_angstrom": 12.056, "positions_angstrom": {"N": [[1.04, 11.143, 9.124], [3.393, 11.606, 7.686], [9.343, 7.3, 2.534], [0.719, 8.4, 9.645], [5.156, 6.253, 6.107], [3.189, 9.105, 8.961], [6.919, 3.743, 2.789], [9.455, 4.615, 3.776], [6.87, 6.39, 3.862], [7.036, 4.105, 5.469]], "Si": [[12.022, 0.37, 8.571], [1.135, 7.904, 3.16], [0.423, 3.355, 2.809], [5.134, 11.702, 7.584], [4.1, 8.34, 1.409], [2.318, 7.812, 9.708], [5.877, 5.033, 9.146], [6.052, 6.153, 0.733], [2.516, 5.913, 8.246], [8.495, 0.324, 7.657], [2.648, 11.255, 6.134], [3.677, 11.546, 11.118], [10.2, 8.233, 1.287], [11.589, 5.233, 1.273], [9.007, 8.469, 11.352], [8.099, 5.084, 0.488], [2.046, 1.426, 5.637], [10.584, 11.777, 6.813], [1.216, 9.415, 6.259], [7.29, 10.056, 12.03], [4.0, 2.495, 4.858], [9.085, 1.635, 1.44], [8.333, 6.877, 6.824], [4.752, 6.466, 7.804], [8.777, 1.902, 9.337], [6.703, 0.699, 6.183], [8.041, 3.597, 4.099], [4.968, 10.421, 0.81], [5.955, 2.863, 6.12], [11.35, 3.802, 6.693], [0.289, 1.787, 11.574], [0.647, 1.331, 3.834], [5.601, 11.939, 9.828], [5.125, 3.026, 8.333], [3.752, 6.378, 5.046], [10.56, 7.331, 6.301], [12.021, 5.905, 7.629], [9.537, 5.577, 2.28], [10.108, 9.38, 9.381], [7.275, 11.694, 4.157], [4.172, 10.058, 4.719], [4.852, 4.921, 11.275], [2.585, 5.042, 11.944], [12.049, 6.569, 4.675], [10.526, 0.768, 10.428], [11.096, 9.484, 7.057], [2.726, 3.499, 8.562], [1.794, 7.01, 6.194], [3.849, 4.52, 3.709], [5.436, 2.752, 11.962], [7.29, 3.076, 1.215], [3.96, 0.964, 3.09], [6.48, 1.974, 10.012], [11.047, 2.925, 1.036], [6.756, 5.842, 5.505], [0.528, 8.024, 0.954], [11.397, 7.392, 9.472], [8.473, 9.676, 4.468], [4.812, 8.663, 8.514], [0.991, 2.291, 7.5], [11.112, 4.438, 4.393], [8.148, 5.503, 8.683], [5.324, 11.225, 3.03], [2.741, 10.801, 9.08], [1.924, 11.787, 2.786], [8.17, 10.265, 8.514], [6.396, 9.773, 9.914], [10.562, 10.553, 3.752], [2.517, 7.334, 11.992], [7.773, 7.77, 3.201], [10.694, 0.599, 4.673], [0.735, 9.979, 4.009], [8.752, 1.394, 3.746], [5.963, 5.216, 2.848], [1.467, 3.54, 10.508], [1.883, 0.274, 0.418], [11.57, 4.513, 9.661], [7.757, 9.09, 6.592], [10.981, 6.03, 11.255], [0.153, 9.997, 10.103], [8.758, 6.275, 10.732], [0.522, 10.308, 0.339], [3.532, 1.969, 1.067], [9.726, 3.79, 8.397], [3.421, 8.147, 3.601], [10.533, 10.549, 1.452], [9.115, 11.757, 0.091], [5.53, 9.615, 6.554], [6.497, 8.304, 1.34], [2.53, 3.93, 1.912]]}}, "structure_relaxed_by_dft": {"cubic_cell_side_angstrom": 12.056, "positions_angstrom": {"N": [[1.044, 11.152, 9.131], [3.413, 11.603, 7.695], [9.31, 7.308, 2.575], [0.689, 8.404, 9.588], [5.165, 6.233, 6.13], [3.166, 9.11, 8.947], [6.942, 3.767, 2.796], [9.489, 4.614, 3.742], [6.853, 6.405, 3.878], [7.062, 4.118, 5.47]], "Si": [[12.011, 0.365, 8.577], [1.148, 7.887, 3.125], [0.439, 3.274, 2.824], [5.158, 11.702, 7.589], [4.03, 8.458, 1.376], [2.286, 7.821, 9.693], [5.865, 5.031, 9.159], [6.117, 6.111, 0.738], [2.464, 5.9, 8.262], [8.48, 0.325, 7.628], [2.663, 11.226, 6.155], [3.702, 11.577, 11.107], [10.21, 8.197, 1.317], [11.603, 5.322, 1.22], [9.026, 8.486, 11.391], [8.13, 5.05, 0.478], [2.054, 1.384, 5.651], [10.586, 11.786, 6.801], [1.193, 9.431, 6.246], [7.263, 10.015, 12.008], [3.999, 2.509, 4.872], [9.099, 1.661, 1.461], [8.377, 6.866, 6.83], [4.725, 6.448, 7.816], [8.761, 1.873, 9.342], [6.681, 0.709, 6.172], [8.07, 3.609, 4.097], [4.949, 10.515, 0.832], [5.978, 2.881, 6.116], [11.307, 3.751, 6.646], [0.258, 1.745, 11.6], [0.685, 1.269, 3.835], [5.611, 11.941, 9.826], [5.139, 3.021, 8.32], [3.795, 6.415, 5.022], [10.608, 7.341, 6.263], [12.007, 5.847, 7.621], [9.543, 5.594, 2.257], [10.078, 9.41, 9.388], [7.309, 11.713, 4.173], [4.19, 10.073, 4.728], [4.853, 4.92, 11.294], [2.57, 5.054, 11.94], [0.063, 6.539, 4.67], [10.479, 0.699, 10.444], [11.074, 9.492, 7.075], [2.725, 3.464, 8.568], [1.841, 7.069, 6.162], [3.841, 4.54, 3.717], [5.421, 2.744, 11.98], [7.29, 3.074, 1.221], [3.973, 0.997, 3.094], [6.473, 1.972, 10.022], [11.051, 2.974, 1.039], [6.776, 5.856, 5.522], [0.547, 7.994, 0.931], [11.341, 7.408, 9.487], [8.48, 9.683, 4.473], [4.788, 8.656, 8.497], [0.965, 2.274, 7.502], [11.147, 4.42, 4.365], [8.138, 5.499, 8.695], [5.35, 11.27, 3.053], [2.748, 10.813, 9.088], [1.976, 11.739, 2.796], [8.143, 10.282, 8.522], [6.375, 9.76, 9.891], [10.57, 10.554, 3.741], [2.541, 7.339, 11.96], [7.733, 7.79, 3.205], [10.718, 0.603, 4.676], [0.748, 9.963, 3.979], [8.783, 1.409, 3.761], [5.958, 5.219, 2.86], [1.46, 3.519, 10.521], [1.897, 0.258, 0.461], [11.573, 4.491, 9.634], [7.779, 9.078, 6.605], [10.957, 6.007, 11.212], [0.134, 9.998, 10.098], [8.732, 6.294, 10.738], [0.524, 10.275, 0.316], [3.492, 2.019, 1.093], [9.708, 3.758, 8.388], [3.428, 8.182, 3.584], [10.549, 10.508, 1.442], [9.074, 11.733, 0.164], [5.553, 9.619, 6.553], [6.403, 8.293, 1.354], [2.498, 3.987, 1.936]]}}, "run_times": ["melt and quenches on learned NEPs in LAMMPS, and an anneal on PET-MAD-S 1.6, 6 runs (100 atoms): 2,035 to 5,543 s each on 4 vCPUs (AMD EPYC, Intel Xeon).", "r²SCAN+rVV10 relaxation in VASP, 6 runs (100 atoms): 343 to 865 s each on 16 vCPUs (AMD EPYC, Intel Xeon).", "r²SCAN response to a field in VASP, 2 runs (100 atoms): 2,113 to 2,628 s each on 16 vCPUs (AMD EPYC).", "r²SCAN+rVV10 force constants in VASP, 2 runs (100 atoms): 500 to 930 s each on 16 vCPUs (AMD EPYC, Intel Xeon).", "r²SCAN+rVV10 elastic constants in VASP, 6 runs (100 atoms): 803 to 1,310 s each on 16 vCPUs (AMD EPYC, Intel Xeon).", "HSE06 levels in VASP, 4 runs (100 atoms): 110 to 147 s each on 16 vCPUs (AMD EPYC, Intel Xeon).", "r²SCAN optical spectrum in VASP, 4 runs (100 atoms): 371 to 936 s each on 16 vCPUs (AMD EPYC, Intel Xeon).", "r²SCAN response to a field in VASP, with no result, 2 runs: 62 to 81 s each on 16 vCPUs (AMD EPYC, Intel Xeon)."]}